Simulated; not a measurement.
{"formula": "ScMgIn", "space_group": "P6_3/mmc", "property": "orbital make-up of the electronic states", "method": {"name": "r²SCAN, with Löwdin's projections of the states", "program": "our DFT code", "known_error": "In our tests on 61 crystals, our DFT code and VASP agreed within 0.05 eV on a centre and 1 point on a share nine times in ten, but another choice of orbitals often changes a share by 10 to 60% of itself, and typically moves a centre by 0.1 eV, or by 0.3 for an early metal's d and 0.7 for a metal's p."}, "notes": ["Our DFT code projects the states on free atoms' orbitals, made orthogonal by Löwdin's method, and our own script averages over energy, so counts and shares are approximate.", "A shell's centre is the mean energy of the middle 80% of its filled states, over all its element's atoms, and its marks are the means around their 10% and 90% points. Its count includes its share of the bonds, so a formally empty shell has one too.", "Energies are from the Fermi level, and states are counted down to −17 eV. A shell may have gaps between its marks, so its centre is a mean and needn't be a level. Weight in a distant band can pull a mark far out, and the centre too.", "Densities of states are of both spins, and are converged to about 5%, except beside narrow peaks and in dips. Those at the Fermi level are averaged over about 0.1 eV, so beside a steep edge they take in its tail.", "The rest of the states lies in shells that aren't named, such as most elements' outer s, or in no orbital, as between the atoms. Most metals' empty p shells aren't projected on, so their neighbours' counts and shares take in part of that weight.", "The d shell of Sc is wide enough to take in part of the neighbours' states, so its weight in the filled states and at the Fermi level can be too high.", "These states are calculated without spin–orbit coupling, which would split In 5p."], "structure": {"cell": {"a": 5, "c": 6.114}, "sites": [["Sc", "2c", "1/3", "2/3", 0.25], ["Mg", "2a", 0, 0, 0], ["In", "2d", "1/3", "2/3", 0.75]], "relaxed_in": "r²SCAN", "starting_structure": "a calculated one from the Open Quantum Materials Database"}, "values": {"filled_shells": {"Sc 3d": {"electrons_per_atom": 2.1, "centre_eV": -1.54, "lower_mark_eV": -4.5, "upper_mark_eV": -0.3}, "In 5s": {"electrons_per_atom": 1.4, "centre_eV": -5.97, "lower_mark_eV": -7.5, "upper_mark_eV": -3.2}, "In 5p": {"electrons_per_atom": 3.1, "centre_eV": -2.24, "lower_mark_eV": -4.8, "upper_mark_eV": -0.7}}, "states_at_the_fermi_level_per_eV_per_atom": 0.2, "mean_states_per_eV_per_atom_in_ranges_from_the_fermi_level": {"−1.5 to 0 eV": 0.52, "−0.3 to 0 eV": 0.34, "0 to 0.3 eV": 0.19, "0 to 1.5 eV": 0.79}, "shares_at_the_fermi_level_percent": {"Sc 3d": 67, "In 5p": 19, "the rest": 13}, "states_at_the_fermi_level_per_eV_per_atom_of_its_element": {"Sc 3d": 0.39, "In 5s": 0.002, "In 5p": 0.11}}, "ground_state": {"method": "r²SCAN", "program": "our DFT code", "energy_above_hull_meV_per_atom": 0, "magnetic_order": "none"}, "notes_on_the_results": {"notes": ["Within 1.5 eV of the Fermi level the density of states, per eV and atom and averaged over about 0.1 eV, is highest (1.49) at +1.15 eV. Within 1.5 eV of the Fermi level it is lowest (0.18) at +0.10 eV."]}, "run_times": {"this_property": ["Our DFT code, r²SCAN single point with density of states (6 atoms, 384 k-points, 2,475-point k-mesh for the density of states): 13 s on 4 vCPUs (AMD EPYC)."]}}